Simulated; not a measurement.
{"formula": "MgCdTe2", "space_group": "Cm", "property": "point defect", "of": {"defect": "Te vacancy", "site": ["Te", "2a", 0.3123, 0, 0.4398]}, "method": {"name": "DD-RSH-CAM supercell at one k-point, with the atoms held where r²SCAN+rVV10 left them after a search in PBEsol, and corrected for its size", "program": "VASP 6.6.1, with our DFT code for the band gap and the permittivities, and pydefect 0.10.1 for the correction", "known_error": "Seven anion vacancies' levels were 0.2 eV from measured ones on average."}, "notes": ["Charges from +2 to −4 were calculated, in a supercell of 48 atoms whose images lie 12.1 Å apart. There, at one mean-value k-point, away from Γ, VASP relaxed 21 defect structures with PBEsol, and then, with r²SCAN+rVV10, the best at each charge that the defect held. A relaxation stops, often at its first step in the second functional, once it is predicted to gain under 4 meV more in the first or 8 meV in the second, and that gain is counted. One that runs out of steps may have up to 50 meV left. The size correction (after Kumagai and Oba) uses a static permittivity of 8.6 to 8.7 by axis. Of three sites it is on the one that is lowest at a charge of +2, by 0.15 and 0.25 eV in PBEsol. Its other charges were started only there, and on another site its levels may differ. Of the four sites that Te has, only three were calculated.", "VASP then ran DD-RSH-CAM on six of the defect's structures and on the perfect cell, with the atoms held. Those are the states that were stable in r²SCAN or might become so, and the hybrid hasn't tested any other charge. The valence-band top is the perfect cell's highest level, moved by r²SCAN's step from its k-point to the true top, and the gap of 2.9 eV is DD-RSH-CAM's by our DFT code. These values leave out spin–orbit coupling, which narrows the ground state's gap by 0.25 eV. DD-RSH-CAM's share of exact exchange falls from 100% at short range to 17% at long range, which is the inverse of the crystal's electronic permittivity, and is half way between at 0.4 Å.", "Only the nearest neighbours are listed, so longer bonds may be left out.", "The remaining notes are on the crystal's structure and ground state.", "The gap in r²SCAN+rVV10 is typically 20 to 30% too narrow, by our tests.", "With spin–orbit coupling a gap in r²SCAN+rVV10 is usually too narrow, so it needn't be nearer the real one than the gap without."], "values": {"host_band_gap_eV": 2.93, "stable_charges": [2, 0, -2], "further_charges_may_be_stable": true, "transition_levels": [{"charges": "+2/0", "above_valence_band_eV": 1.57, "below_conduction_band_eV": 1.36}, {"charges": "0/-2", "above_valence_band_eV": 2.37, "below_conduction_band_eV": 0.55}]}, "structure": {"cell": {"a": 15.197, "b": 4.586, "c": 7.92, "beta": 100.07}, "sites": [["Mg", "2a", 0, 0, 0], ["Mg", "2a", 0.2507, 0, 0.7508], ["Cd", "2a", 0.5011, 0, 0.5003], ["Cd", "2a", 0.7504, 0, 0.2471], ["Te", "2a", 0.065, 0, 0.6922], ["Te", "2a", 0.3123, 0, 0.4398], ["Te", "2a", 0.5613, 0, 0.1826], ["Te", "2a", 0.814, 0, 0.9322]], "relaxed_in": "r²SCAN+rVV10", "starting_structure": "a calculated one from the Alexandria database"}, "ground_state": {"method": "r²SCAN+rVV10", "program": "our DFT code", "energy_above_hull_meV_per_atom": 2, "magnetic_order": "none"}, "notes_on_the_results": {"notes": ["As the Fermi level rises through the gap, the defect's charge goes from +2 to 0, then −2. (+2/0) lies 1.57 eV above the valence-band top and 1.36 eV below the conduction-band bottom. It takes more than one electron at once (negative U), and there the charge +1 lies 0.40 eV higher. (0/−2) lies 2.37 eV above the valence-band top and 0.55 eV below the conduction-band bottom. It takes more than one electron at once, but there the charge −1 lies 0.02 eV higher, so near that a negative U isn't shown.", "Counting from the valence-band top, the study from r²SCAN+rVV10's energies, in HSE06's gap of 2.4 eV, has (+2/0) at 1.12 eV; (0/−1) at 1.88 eV; (−1/−2) at 1.98 eV. That puts (+2/0) 1.27 eV, (0/−1) 0.51 eV and (−1/−2) 0.41 eV below HSE06's conduction-band bottom.", "At a charge of +2, its nearest Mg (at first 2.78 Å away) moves about 0.7 Å outwards, and its 3 nearest Cd (at first 2.82 Å away) move about 0.7 Å outwards. At a charge of 0, its nearest Mg (at first 2.78 Å away) moves about 0.2 Å outwards, and its 3 nearest Cd (at first 2.82 Å away) move by up to 0.5 Å outwards and 0.9 Å inwards. At a charge of −2, one Cd atom nearby moves 1.3 Å towards the site, and then has 2 Cd at 2.76 to 3.25 Å and 2 Te at 3.03 to 3.11 Å, while one other Cd atom moves 1.1 Å towards the site."]}, "run_times": {"this_property": ["Our DFT code, r²SCAN DFPT permittivity and Born charges with their ground state (8 atoms, 72 k-points, further k-points of its own for the field's response): 49 s on 16 vCPUs (AMD EPYC).", "Our DFT code, RPA@r²SCAN dielectric matrix at one q-point with its ground state (8 atoms, 3 k-points, 1,133 empty bands, 150 eV screening cutoff): 35 s on 16 vCPUs (AMD EPYC).", "Our DFT code, DD-RSH-CAM single point (8 atoms, 36 k-points): 68 s on 16 vCPUs (AMD EPYC).", "Our DFT code, DD-RSH-CAM's screened stand-in single point with band energies (8 atoms, 36 k-points, bands at 1 k-point): 92 s on 16 vCPUs (AMD EPYC).", "Our DFT code, r²SCAN single point, 2 runs (8 atoms): 9 s (36 k-points) and 25 s (128 k-points) on 4 vCPUs.", "Our DFT code, r²SCAN single point with band energies (8 atoms, 36 k-points, bands at 100 k-points): 13 s on 16 vCPUs (AMD EPYC).", "Our DFT code, r²SCAN single point with band energies, 4 runs (8 atoms): from 8 s (36 k-points, bands at 10 k-points) to 24 s (80 k-points, bands at 4 k-points) on 4 vCPUs (AMD EPYC), summing to 51 s.", "Our DFT code, HSE06 single point with band energies (8 atoms, 36 k-points, bands at 1 k-point): 64 s on 16 vCPUs (AMD EPYC).", "Our DFT code, r²SCAN DFPT Γ-point phonons, permittivity and Born charges with their ground state (8 atoms, 72 k-points, further k-points of its own for the field's response): 1.8 min on 16 vCPUs (AMD EPYC).", "pydefect, finite-size charge corrections, 29 runs: 1 to 3 s each on 4 vCPUs (AMD EPYC), summing to 74 s.", "Its runs, timed or not, include those on the perfect crystal, and the semilocal search for the defect's structures."]}}